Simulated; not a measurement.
{"formula": "KLaSiS4", "space_group": "P2_1/m", "property": "infrared spectrum", "method": {"name": "r²SCAN+rVV10, from the harmonic vibrations at Γ and the Born charges, with the response to a field in r²SCAN", "program": "dft", "known_error": "In our tests of r²SCAN on 200 measured infrared and Raman lines of 41 crystals, half of the frequencies were within 1.6% and nine in ten within 7%, soft ones worst, but no intensity was compared with a measurement."}, "notes": ["By symmetry, the optical modes are 13Ag + 8Bg, seen in Raman spectra alone; and 7Au + 11Bu, seen in infrared spectra alone.", "Only a few kinds of bond are examined in naming a mode's motion, so it may also stretch others.", "The lines are at their harmonic, transverse frequencies, and a negative one is imaginary. Stability away from Γ wasn't calculated. Intensities are areas, averaged over directions and for a mole of the formula as it's written. A relative one has the largest as 100, and is null where symmetry forbids the line. Brackets give the direction of the field that is absorbed. Only the main shares of the kinetic energy are given.", "The remaining notes are on the crystal's structure and ground state.", "The gap in r²SCAN+rVV10 is typically 20 to 30% too narrow, by our tests."], "caution": "Some of these results are doubtful; see the notes after them.", "values": {"infrared_active_lines": 18, "strongest_line_cm-1": null, "as_calculated_for_the_unstable_structure": {"strongest_line_cm-1": 566, "its_intensity_km_per_mol": 512, "total_intensity_km_per_mol": 2287, "highest_polar_longitudinal_frequency_cm-1": 596, "lines": [{"frequency_cm-1": -35, "symmetry": "Au (∥ b)", "relative_intensity": 23, "raman_active": false, "kinetic_energy": "S 71%, La 26%", "motion": "stretches La–S"}, {"frequency_cm-1": 61, "symmetry": "Bg", "relative_intensity": null, "raman_active": true, "kinetic_energy": "La 71%, S 21%", "motion": "stretches La–S"}, {"frequency_cm-1": 75, "symmetry": "Ag", "relative_intensity": null, "raman_active": true, "kinetic_energy": "K 46%, La 36%, S 17%"}, {"frequency_cm-1": 82, "symmetry": "Au (∥ b)", "relative_intensity": 3, "raman_active": false, "kinetic_energy": "K 78%"}, {"frequency_cm-1": 84, "symmetry": "Bu (⊥ b)", "relative_intensity": 2, "raman_active": false, "kinetic_energy": "K 85%"}, {"frequency_cm-1": 84, "symmetry": "Bg", "relative_intensity": null, "raman_active": true, "kinetic_energy": "K 55%, S 37%"}, {"frequency_cm-1": 88, "symmetry": "Ag", "relative_intensity": null, "raman_active": true, "kinetic_energy": "La 68%, S 24%"}, {"frequency_cm-1": 93, "symmetry": "Ag", "relative_intensity": null, "raman_active": true, "kinetic_energy": "K 47%, La 38%"}, {"frequency_cm-1": 112, "symmetry": "Bg", "relative_intensity": null, "raman_active": true, "kinetic_energy": "S 53%, K 36%"}, {"frequency_cm-1": 117, "symmetry": "Au (∥ b)", "relative_intensity": 0, "raman_active": false, "kinetic_energy": "S 91%", "motion": "turns SiS₄ groups"}, {"frequency_cm-1": 119, "symmetry": "Ag", "relative_intensity": null, "raman_active": true, "kinetic_energy": "K 83%"}, {"frequency_cm-1": 129, "symmetry": "Bg", "relative_intensity": null, "raman_active": true, "kinetic_energy": "S 74%, La 17%"}, {"frequency_cm-1": 134, "symmetry": "Bu (⊥ b)", "relative_intensity": 17, "raman_active": false, "kinetic_energy": "K 86%"}, {"frequency_cm-1": 143, "symmetry": "Ag", "relative_intensity": null, "raman_active": true, "kinetic_energy": "S 54%, Si 23%, K 21%", "motion": "shifts SiS₄ groups"}, {"frequency_cm-1": 154, "symmetry": "Bu (⊥ b)", "relative_intensity": 47, "raman_active": false, "kinetic_energy": "S 42%, La 41%", "motion": "stretches La–S"}, {"frequency_cm-1": 155, "symmetry": "Bg", "relative_intensity": null, "raman_active": true, "kinetic_energy": "S 95%", "motion": "turns SiS₄ groups"}, {"frequency_cm-1": 161, "symmetry": "Bu (⊥ b)", "relative_intensity": 35, "raman_active": false, "kinetic_energy": "La 46%, S 36%, Si 18%", "motion": "stretches La–S"}, {"frequency_cm-1": 161, "symmetry": "Au (∥ b)", "relative_intensity": 24, "raman_active": false, "kinetic_energy": "S 69%, La 19%", "motion": "stretches La–S"}, {"frequency_cm-1": 162, "symmetry": "Ag", "relative_intensity": null, "raman_active": true, "kinetic_energy": "S 54%, La 35%", "motion": "stretches La–S"}, {"frequency_cm-1": 179, "symmetry": "Bu (⊥ b)", "relative_intensity": 6, "raman_active": false, "kinetic_energy": "S 97%", "motion": "turns SiS₄ groups"}, {"frequency_cm-1": 184, "symmetry": "Ag", "relative_intensity": null, "raman_active": true, "kinetic_energy": "S 84%", "motion": "turns SiS₄ groups"}, {"frequency_cm-1": 191, "symmetry": "Au (∥ b)", "relative_intensity": 5, "raman_active": false, "kinetic_energy": "S 100%", "motion": "bends SiS₄ groups"}, {"frequency_cm-1": 210, "symmetry": "Bg", "relative_intensity": null, "raman_active": true, "kinetic_energy": "S 95%", "motion": "bends SiS₄ groups"}, {"frequency_cm-1": 225, "symmetry": "Au (∥ b)", "relative_intensity": 17, "raman_active": false, "kinetic_energy": "S 84%, Si 16%", "motion": "bends SiS₄ groups"}, {"frequency_cm-1": 229, "symmetry": "Bg", "relative_intensity": null, "raman_active": true, "kinetic_energy": "S 86%", "motion": "bends SiS₄ groups"}, {"frequency_cm-1": 237, "symmetry": "Ag", "relative_intensity": null, "raman_active": true, "kinetic_energy": "S 94%", "motion": "bends SiS₄ groups"}, {"frequency_cm-1": 252, "symmetry": "Bu (⊥ b)", "relative_intensity": 11, "raman_active": false, "kinetic_energy": "S 96%", "motion": "bends SiS₄ groups"}, {"frequency_cm-1": 269, "symmetry": "Bu (⊥ b)", "relative_intensity": 17, "raman_active": false, "kinetic_energy": "S 85%", "motion": "bends SiS₄ groups"}, {"frequency_cm-1": 271, "symmetry": "Ag", "relative_intensity": null, "raman_active": true, "kinetic_energy": "S 89%", "motion": "bends SiS₄ groups"}, {"frequency_cm-1": 291, "symmetry": "Ag", "relative_intensity": null, "raman_active": true, "kinetic_energy": "S 91%", "motion": "bends SiS₄ groups"}, {"frequency_cm-1": 295, "symmetry": "Bu (⊥ b)", "relative_intensity": 17, "raman_active": false, "kinetic_energy": "S 88%", "motion": "bends SiS₄ groups"}, {"frequency_cm-1": 405, "symmetry": "Ag", "relative_intensity": null, "raman_active": true, "kinetic_energy": "S 99%", "motion": "stretches Si–S symmetrically"}, {"frequency_cm-1": 406, "symmetry": "Bu (⊥ b)", "relative_intensity": 3, "raman_active": false, "kinetic_energy": "S 99%", "motion": "stretches Si–S symmetrically"}, {"frequency_cm-1": 517, "symmetry": "Au (∥ b)", "relative_intensity": 77, "raman_active": false, "kinetic_energy": "Si 62%, S 38%", "motion": "stretches Si–S antisymmetrically"}, {"frequency_cm-1": 518, "symmetry": "Ag", "relative_intensity": null, "raman_active": true, "kinetic_energy": "Si 62%, S 37%", "motion": "stretches Si–S antisymmetrically"}, {"frequency_cm-1": 519, "symmetry": "Bg", "relative_intensity": null, "raman_active": true, "kinetic_energy": "Si 62%, S 38%", "motion": "stretches Si–S antisymmetrically"}, {"frequency_cm-1": 527, "symmetry": "Bu (⊥ b)", "relative_intensity": 42, "raman_active": false, "kinetic_energy": "Si 61%, S 38%", "motion": "stretches Si–S antisymmetrically"}, {"frequency_cm-1": 565, "symmetry": "Ag", "relative_intensity": null, "raman_active": true, "kinetic_energy": "Si 66%, S 33%", "motion": "stretches Si–S antisymmetrically"}, {"frequency_cm-1": 566, "symmetry": "Bu (⊥ b)", "relative_intensity": 100, "raman_active": false, "kinetic_energy": "Si 67%, S 33%", "motion": "stretches Si–S antisymmetrically"}]}}, "structure": {"cell": {"a": 6.564, "b": 6.571, "c": 8.604, "beta": 107.51}, "sites": [["K", "2e", 0.2218, 0.25, 0.4326], ["La", "2e", 0.267, 0.25, 0.9476], ["Si", "2e", 0.7103, 0.25, 0.8092], ["S", "2e", 0.8898, 0.25, 0.0619], ["S", "2e", 0.906, 0.25, 0.6564], ["S", "4f", 0.5002, 0.0024, 0.2317]], "relaxed_in": "r²SCAN+rVV10", "starting_structure": "a calculated one from the Materials Project"}, "ground_state": {"method": "r²SCAN+rVV10", "program": "dft", "energy_above_hull_meV_per_atom": 0, "magnetic_order": "none"}, "notes_on_the_results": {"notes": ["No line or strength counts as a value, since the structure is unstable.", "The Born charges, as means over directions and each element's atoms, are 1.34 for K, 3.58 for La, 2.30 for Si and −1.80 for S. A line's dipole needn't follow from the mean Born charges, since their principal values run from 1.15 to 1.70 for K, from 2.39 to 4.55 for La, from 1.55 to 3.00 for Si and from −2.54 to −1.05 for S.", "An imaginary frequency means that in r²SCAN+rVV10 the crystal would distort along that vibration. Moving the atoms along the vibration at 35i cm⁻¹ would lower the space group to P2_1."]}, "run_times": {"this_property": ["r²SCAN+rVV10 finite-difference Γ-point phonons with their ground state (14 atoms, 24 k-points): 62 s on 16 vCPUs (AMD EPYC).", "r²SCAN DFPT permittivity and Born charges with their ground state (14 atoms, 24 k-points, further k-points of its own for the field's response): 20 s on 16 vCPUs (AMD EPYC).", "Together these used 22 vCPU-minutes."]}}